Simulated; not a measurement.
{"formula": "LaNiIrAl5", "space_group": "Imm2", "property": "relaxed structure and formation energy", "method": {"name": "r²SCAN", "program": "dft", "known_error": "On alloys and other crystals with few anions or none in our tests, it missed measured formation enthalpies by 0.05 eV per atom and volumes by 1.5% on average. Its competing phases and elements may have used any of our builds. Put on one zero, their energies agreed within 0.13 meV per atom in nine of ten, but about one magnetic run in fifty ended in another state."}, "notes": ["A learned potential took the relaxation's first steps, and DFT finished it. No distortion of lower symmetry was looked for, except any that an order of spins or orbitals brings, so the crystal may be unstable against one.", "The values with spin–orbit coupling rest on a further run, with no atom moved. All the others leave it out.", "The hull is built from a list of measured and predicted phases of these elements, in the same method. Most of those were relaxed by a learned potential and then loosely by DFT, which in a few left the potential's cell as it was.", "In our tests the cohesive energies of 22 transition metals missed by 0.4 eV per atom on average, and a compound carries its elements' errors in proportion.", "The states at the Fermi level are averaged over about 0.1 eV.", "A label such as Al1 counts that element's sites, in the structure's order.", "The formation energy is relative to double hcp La, ferromagnetic fcc Ni, fcc Ir and fcc Al.", "Our list of phases has no other structure of this formula, so none was compared."], "values": {"formation_energy_eV_per_atom": -0.75, "energy_above_hull_meV_per_atom": 36, "cohesive_energy_eV_per_atom": 4.96, "band_gap_eV": 0.0, "states_at_fermi_level_per_eV_per_atom": 0.31, "unenhanced_sommerfeld_coefficient_mJ_per_K2_per_mol_of_atoms": 0.74, "density_g_per_cm3": 6.12, "volume_Å3_per_atom": 17.81, "magnetic_order": "none", "formation_energy_with_spin_orbit_eV_per_atom": -0.746, "band_gap_with_spin_orbit_eV": 0.0, "states_at_fermi_level_with_spin_orbit_per_eV_per_atom": 0.32, "dimensions_of_bonding": 3, "is_polar": true, "nearest_neighbours_Å": {"Ni–Al": 2.26, "Ir–Al": 2.38, "La–Ni": 3.24}, "neighbours": {"La": "2 Ni at 3.24 Å, 2 Ir at 3.34 Å, 14 Al at 3.37 to 3.63 Å and 2 La at 4.06 Å", "Ni": "7 Al (1 at 2.26, 2 at 2.40 and 4 at 2.54 Å) and 2 La at 3.24 Å", "Ir": "7 Al (1 at 2.38, 2 at 2.48 and 4 at 2.55 Å) and 2 La at 3.34 Å", "Al1": "1 Ni at 2.26 Å, 1 Ir at 2.38 Å (Ni–Al–Ir 180°), 8 Al (4 at 2.85 and 4 at 2.97 Å) and 2 La at 3.57 Å", "Al2": "1 Ir at 2.48 Å, 2 Ni at 2.54 Å, 6 Al at 2.64 to 3.17 Å and 3 La (2 at 3.44 and 1 at 3.55 Å)", "Al3": "1 Ni at 2.40 Å, 2 Ir at 2.55 Å, 6 Al at 2.75 to 3.17 Å and 3 La (2 at 3.37 and 1 at 3.63 Å)"}, "lowest_mixture_of_other_formulas": [{"formula": "La2Ir3Al9", "space_group": "Cmcm", "share_of_atoms": 0.583, "formation_energy_eV_per_atom": -0.887, "structure_is_from": "the Materials Project"}, {"formula": "LaNi2Al5", "space_group": "Immm", "share_of_atoms": 0.333, "formation_energy_eV_per_atom": -0.636, "structure_is_from": "the Materials Project"}, {"formula": "NiAl", "space_group": "Pm-3m", "share_of_atoms": 0.083, "formation_energy_eV_per_atom": -0.676, "structure_is_from": "the Materials Project"}], "energy_above_that_mixture_meV_per_atom": 36}, "structure": {"cell": {"a": 4.062, "b": 7.143, "c": 9.821}, "sites": [["La", "2a", 0, 0, 0], ["Ni", "2b", 0, 0.5, 0.2428], ["Ir", "2b", 0, 0.5, 0.7705], ["Al", "2b", 0, 0.5, 0.0124], ["Al", "4d", 0, 0.1849, 0.6648], ["Al", "4d", 0, 0.1928, 0.3425]], "relaxed_in": "r²SCAN", "before_relaxation": {"source": "a calculated one from the Open Quantum Materials Database", "space_group": "Imm2", "cell": {"a": 4.071, "b": 7.182, "c": 9.839}, "sites": [["La", "2a", 0, 0, 0], ["Ni", "2b", 0, 0.5, 0.2444], ["Ir", "2b", 0, 0.5, 0.7683], ["Al", "2b", 0, 0.5, 0.0116], ["Al", "4d", 0, 0.1861, 0.6618], ["Al", "4d", 0, 0.1934, 0.3448]]}}, "notes_on_the_results": {"notes": ["No lower state came from starting with parallel spins."]}, "run_times": {"relaxation_and_ground_state": ["The learned potential PET-OMat, first guess at the structure, which DFT may not use (8 atoms): 13 s on 4 vCPUs (AMD EPYC).", "r²SCAN single point, 5 runs (8 atoms): from 11 s (288 k-points, light settings) to 21 s (640 k-points) on 4 vCPUs (AMD EPYC), summing to 81 s.", "r²SCAN relaxation, 2 runs (8 atoms): 11 s (288 k-points, 6 steps) and 14 s (640 k-points, 4 steps) on 16 vCPUs (AMD EPYC).", "r²SCAN single point with band energies (8 atoms, 320 k-points, bands at 244 k-points): 16 s on 16 vCPUs (AMD EPYC).", "r²SCAN single point with density of states (8 atoms, 135 k-points, 1,080-point k-mesh for the density of states): 23 s on 4 vCPUs (AMD EPYC).", "r²SCAN+SOC single point with density of states (8 atoms, 135 k-points, 1,080-point k-mesh for the density of states): 26 s on 16 vCPUs (AMD EPYC).", "Together these used 26 vCPU-minutes."]}}